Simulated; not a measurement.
{"formula": "CuGaS2", "space_group": "I-42d", "property": "relaxed structure and ground state", "method": {"name": "PBE", "program": "VASP 6.6.1", "in_general": "The crystal is relaxed with density functional theory in VASP, a plane-wave PAW code, using PBE, a GGA functional, with spin. DFT starts from a learned potential's guess (PET-MAD or PET-OMat) where that lies near the starting structure, and from the starting structure too where the guess goes far. A few collinear magnetic orders are tried wherever a moment survives, and the relaxation keeps the starting symmetry unless such an order lowers it. All this is at 0 K, for perfectly ordered crystals, without zero-point energy, spin–orbit coupling, a Hubbard U or long-range dispersion forces. VASP gives the energies, forces and stresses, and our own optimiser moves the atoms and the cell, with the stress corrected for the finite cutoff."}, "values": {"volume_Å3_per_atom": 19.2, "density_g_per_cm3": 4.27, "formation_energy_eV_per_atom": -0.581, "band_gap_eV": 0.65, "least_direct_gap_eV": 0.65, "magnetic_order": "none"}, "structure": {"cell": {"a": 5.374, "c": 10.641}, "sites": [["Cu", "4a", 0, 0, 0], ["Ga", "4b", 0, 0, 0.5], ["S", "8d", 0.2482, 0.25, 0.125]], "relaxed_in": "PBE", "starting_structure": "a measured one from the Crystallography Open Database", "before_relaxation": {"space_group": "I-42d", "cell": {"a": 5.347, "c": 10.474}, "sites": [["Cu", "4a", 0, 0, 0], ["Ga", "4b", 0, 0, 0.5], ["S", "8d", 0.2538, 0.25, 0.125]]}}, "measured": ["Measured at an unlisted temperature: a = 5.347 Å and c = 10.474 Å (Abrahams and Bernstein, The Journal of Chemical Physics, 1973; COD 9009886). The relaxed volume is 2.6% larger. In the measured cell, the relaxed fractional coordinates put every atom within 0.03 Å of its measured place."], "notes_on_the_results": {"notes": ["Relaxed CuGaS₂: space group I-42d, 8 atoms in the primitive cell, 19.20 Å³ per atom, 4.27 g/cm³", "Neighbours: Cu has 4 S at 2.31 Å [CuS₄ tetrahedron]. Ga has 4 S at 2.32 Å [GaS₄ tetrahedron]. S has 2 Cu at 2.31 Å and 2 Ga at 2.32 Å. The shortest Cu–Cu distance is 3.78 Å, Cu–Ga 3.78 Å and Ga–Ga 3.78 Å.", "Formation energy: −0.581 eV per atom, from fcc Cu (space group Fm-3m), α-Ga (space group Cmce) and orthorhombic S₈ (space group Fddd).", "Magnetism: no moments survive from a start with parallel spins.", "Band gap (PBE): 0.65 eV, direct, at Γ."]}, "run_times": {"this_calculation": ["VASP, PBE single point, 3 runs (8 atoms): from 19 s (32 k-points, spin-polarised, light settings) to 24 s (128 k-points) on 16 vCPUs (AMD EPYC), summing to 65 s.", "The learned potential PET-OMat, finite-difference Hessian to precondition DFT's relaxation (8 atoms): 11 s on 4 vCPUs (AMD EPYC).", "VASP, PBE relaxation (8 atoms, 75 k-points, 3 steps): 34 s on 16 vCPUs (AMD EPYC).", "VASP, PBE single point with band energies (8 atoms, 147 k-points, bands at 93 k-points): 36 s on 16 vCPUs (AMD EPYC).", "Together these used 37 vCPU-minutes."]}}